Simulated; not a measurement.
{"material": "amorphous Si₇₅Zr₁₈Al₇ oxynitride with 50% N", "family": "silicate glasses and oxynitrides", "design": {"base": "Si", "second": "Zr", "second_percent": 18, "third": "Al", "third_percent": 7, "fourth": null, "fourth_percent": 0, "nitrogen": 50}, "nominal_atomic_percent": {"Al": 2.72, "N": 30.56, "O": 30.56, "Si": 29.16, "Zr": 7.0}, "method": "One cell of this glass, which learned potentials quenched from the melt and DFT then relaxed. One cell's values scatter about the glass's. Springs kept the hot anions from pairing. So fast a quench leaves more disorder than a real glass has, and the composition may really crystallise or unmix. VASP then calculated the cells in r²SCAN+rVV10 at one k-point, without spin. A cell counts as relaxed if no force is over 0.15 eV/Å. A learned potential proposes how the ions follow a strain or a field, and directions in which it slides are pinned. That can leave one cell's modulus a fifth too high. The moduli are Voigt's averages, an upper bound. Neighbours are counted within 1.32 times the cation's usual distance to its three nearest anions, and their means are over the cations. The mean bond length averages each kind of bond's median. The formation energy is from the elements' crystals and molecules, whose runs had their own cutoff and k-meshes, with no correction. The electrons' responses are plain r²SCAN's. The spectrum is of independent electrons on a finer mesh, with the empty bands raised by HSE06's shift. Tauc's line is fitted where α is 30,000 to 200,000 per cm, and no gap is given where it ends well below the cells' lowest transitions. The index is at 633 nm, from ε∞ in a finite field, with that spectrum's dispersion.", "check_against_measurements": {"summary": "Against measurements on dense films and bulk glasses of oxides and oxynitrides, this method's mean error, and its root-mean-square error in a change, were: density 1% low and 5% (45 cases); Young's modulus 18% low and 21% (29 cases); index 1% high and 3% (34 cases); dielectric constant κ 3% low and 37% (76 cases); Tauc gap 13% low and 23% (31 cases, and 1 with no value). Over amorphous materials of all sorts, they were 1% high and 2% for 50 bond lengths, and 1% high and 13% for 53 coordination numbers. No formation energy or thermal conductivity was compared.", "properties": {"density": {"bar": "met", "least_change_taken_as_resolved": "12%"}, "Young's modulus": {"bar": "missed, with an error in a change of 21% (23% among films), against a bar of 11% and 64% for predicting no change", "least_change_taken_as_resolved": "26%"}, "refractive index": {"bar": "missed, with an error in a change of 4.1% among films, against a bar of 3.5% and 19% for predicting no change", "least_change_taken_as_resolved": "7%"}, "dielectric constant κ": {"bar": "missed, with an error in a change of 37% (45% among films), against a bar of 15% and 90% for predicting no change", "least_change_taken_as_resolved": "45%"}, "Tauc gap": {"bar": "missed, with an error in a change of 23%, against a bar of 9% and 39% for predicting no change", "least_change_taken_as_resolved": "26%"}, "mean bond length": {"bar": "missed, with an error in a change of 2.7% among films, against a bar of 2% and 22% for predicting no change", "least_change_taken_as_resolved": "4%"}, "mean coordination number": {"bar": "missed, with an error in a change of 13% (15% among films), against a bar of 10% and 69% for predicting no change", "least_change_taken_as_resolved": "17%"}}}, "atoms_in_the_cell": {"Al": 3, "N": 31, "O": 30, "Si": 29, "Zr": 7}, "density_g_per_cm3": 3.411, "youngs_modulus_gpa": 159.197, "mean_coordination": 4.359, "mean_bond_length_angstrom": 1.833, "formation_energy_ev_per_atom": -2.055, "static_dielectric_constant": 10.926, "refractive_index": 1.952, "tauc_gap_ev": 3.665, "bulk_modulus_gpa": 125.403, "shear_modulus_gpa": 61.78, "electronic_dielectric_constant": 3.691, "hse06_gap_between_levels_at_gamma_ev": 4.084, "failures": [], "structure_from_the_learned_potential": {"cubic_cell_side_angstrom": 10.61, "positions_angstrom": {"Al": [[4.353, 7.068, 0.994], [0.74, 6.232, 5.016], [0.039, 4.424, 2.234]], "N": [[2.565, 3.68, 10.537], [1.344, 5.482, 8.724], [5.094, 3.273, 3.225], [9.615, 9.004, 2.533], [9.745, 7.457, 4.942], [0.282, 7.871, 9.749], [6.673, 0.364, 9.996], [1.601, 9.475, 0.992], [8.238, 7.872, 0.228], [10.244, 5.312, 3.72], [9.004, 1.704, 9.528], [5.845, 2.902, 0.755], [6.003, 5.887, 0.7], [9.136, 6.602, 8.018], [0.141, 0.926, 2.526], [4.911, 0.187, 1.248], [2.383, 7.204, 5.015], [1.167, 4.802, 6.051], [7.786, 7.051, 2.912], [4.03, 1.477, 9.739], [2.514, 3.056, 7.678], [5.454, 8.341, 10.58], [5.101, 4.205, 9.187], [8.836, 9.599, 8.594], [6.631, 5.149, 7.011], [9.504, 3.139, 1.509], [3.736, 5.568, 7.035], [6.803, 2.829, 5.374], [1.702, 1.779, 5.041], [4.353, 8.453, 6.796], [1.433, 1.381, 9.672]], "O": [[6.539, 6.703, 8.899], [3.925, 5.564, 2.151], [2.674, 9.274, 9.016], [0.62, 5.338, 0.876], [0.599, 7.595, 7.157], [4.989, 7.814, 2.569], [7.646, 5.432, 4.736], [7.031, 9.523, 1.893], [0.911, 9.345, 4.082], [2.848, 7.23, 0.13], [5.233, 6.896, 5.138], [9.345, 2.171, 4.325], [9.165, 9.971, 5.235], [7.494, 0.745, 7.271], [3.435, 9.643, 4.139], [7.257, 7.798, 6.711], [4.118, 2.722, 5.723], [10.484, 3.575, 9.667], [9.763, 10.096, 0.319], [1.936, 9.497, 6.393], [1.456, 3.408, 2.846], [6.415, 9.349, 4.898], [5.601, 0.899, 4.408], [8.96, 3.962, 6.482], [2.81, 1.45, 2.377], [3.484, 0.597, 7.143], [7.295, 4.364, 2.458], [10.587, 1.882, 7.356], [7.6, 1.655, 2.618], [7.825, 4.184, 10.109]], "Si": [[5.421, 1.407, 0.012], [2.218, 8.909, 4.901], [1.51, 1.756, 3.352], [0.097, 10.024, 1.648], [9.442, 8.803, 9.98], [1.197, 4.62, 10.19], [0.184, 6.71, 8.455], [6.192, 4.354, 10.43], [7.521, 4.237, 5.884], [3.156, 9.619, 7.463], [6.679, 7.211, 10.424], [1.855, 8.388, 10.264], [6.093, 9.766, 0.485], [5.302, 2.492, 4.691], [5.859, 8.25, 5.935], [8.196, 8.319, 1.905], [9.955, 8.967, 4.17], [7.981, 0.471, 8.851], [2.853, 1.909, 6.34], [9.02, 3.154, 10.485], [2.773, 2.478, 9.282], [3.748, 6.942, 5.982], [5.15, 5.001, 7.811], [9.276, 1.943, 2.687], [0.013, 1.921, 8.958], [7.538, 6.425, 7.686], [6.552, 2.963, 2.327], [8.88, 6.269, 3.981], [2.189, 4.739, 7.362]], "Zr": [[7.542, 0.853, 5.328], [6.031, 5.885, 3.014], [9.417, 8.487, 6.902], [3.373, 3.725, 1.905], [2.73, 0.52, 0.539], [5.118, 9.763, 3.193], [0.011, 3.114, 5.778]]}}, "structure_relaxed_by_dft": {"cubic_cell_side_angstrom": 10.603, "positions_angstrom": {"Al": [[4.34, 7.053, 1.006], [0.734, 6.231, 4.991], [0.033, 4.429, 2.218]], "N": [[2.566, 3.707, 10.527], [1.346, 5.488, 8.704], [5.11, 3.324, 3.224], [9.602, 8.993, 2.528], [9.729, 7.451, 4.933], [0.267, 7.858, 9.739], [6.665, 0.354, 9.983], [1.589, 9.441, 1.007], [8.214, 7.868, 0.235], [10.237, 5.326, 3.699], [8.993, 1.707, 9.498], [5.868, 2.894, 0.766], [5.989, 5.872, 0.7], [9.123, 6.587, 8.005], [0.146, 0.921, 2.521], [4.908, 0.188, 1.244], [2.382, 7.216, 5.016], [1.167, 4.797, 6.022], [7.746, 7.058, 2.931], [4.031, 1.489, 9.738], [2.506, 3.057, 7.669], [5.438, 8.327, 10.592], [5.096, 4.18, 9.186], [8.82, 9.585, 8.586], [6.63, 5.103, 7.018], [9.512, 3.13, 1.478], [3.734, 5.555, 7.027], [6.829, 2.814, 5.341], [1.743, 1.774, 5.028], [4.346, 8.447, 6.815], [1.447, 1.388, 9.687]], "O": [[6.529, 6.716, 8.884], [3.908, 5.553, 2.151], [2.673, 9.293, 9.047], [0.592, 5.35, 0.856], [0.575, 7.604, 7.142], [4.967, 7.808, 2.58], [7.652, 5.42, 4.748], [7.017, 9.527, 1.903], [0.895, 9.351, 4.107], [2.835, 7.205, 0.133], [5.226, 6.893, 5.144], [9.407, 2.235, 4.293], [9.131, 9.97, 5.218], [7.458, 0.745, 7.267], [3.422, 9.663, 4.154], [7.249, 7.766, 6.698], [4.148, 2.756, 5.744], [10.492, 3.568, 9.64], [9.757, 10.092, 0.313], [1.942, 9.503, 6.417], [1.45, 3.406, 2.839], [6.391, 9.362, 4.921], [5.574, 0.92, 4.378], [8.98, 3.946, 6.507], [2.807, 1.459, 2.336], [3.514, 0.605, 7.141], [7.329, 4.376, 2.458], [10.598, 1.825, 7.352], [7.617, 1.656, 2.635], [7.826, 4.194, 10.084]], "Si": [[5.425, 1.411, 0.013], [2.209, 8.919, 4.917], [1.52, 1.749, 3.342], [0.092, 10.014, 1.647], [9.422, 8.79, 9.976], [1.2, 4.635, 10.173], [0.176, 6.703, 8.441], [6.19, 4.348, 10.424], [7.543, 4.213, 5.887], [3.166, 9.627, 7.48], [6.656, 7.197, 10.416], [1.832, 8.362, 10.272], [6.085, 9.757, 0.483], [5.31, 2.518, 4.683], [5.847, 8.246, 5.952], [8.175, 8.313, 1.911], [9.935, 8.959, 4.165], [7.967, 0.465, 8.839], [2.878, 1.919, 6.336], [9.02, 3.155, 10.455], [2.777, 2.495, 9.284], [3.737, 6.936, 5.99], [5.138, 4.948, 7.794], [9.294, 1.954, 2.67], [0.023, 1.894, 8.956], [7.527, 6.392, 7.684], [6.577, 2.977, 2.337], [8.864, 6.264, 3.968], [2.181, 4.739, 7.343]], "Zr": [[7.505, 0.818, 5.321], [6.01, 5.863, 3.023], [9.39, 8.477, 6.891], [3.362, 3.711, 1.89], [2.742, 0.466, 0.512], [5.101, 9.756, 3.189], [0.036, 3.09, 5.794]]}}, "run_times": ["melt and quench on the learned potential PET-MAD-S 1.6 (with VASP's single points, to correct its pressure), 6 runs (98 to 103 atoms): 6,347 to 6,749 s each on 4 vCPUs (AMD EPYC).", "r²SCAN+rVV10 relaxation in VASP, 6 runs (98 to 103 atoms): 183 to 300 s each on 16 vCPUs (AMD EPYC, Intel Xeon).", "r²SCAN response to a field in VASP, 4 runs (98 to 103 atoms): 669 to 1,066 s each on 16 vCPUs (AMD EPYC, Intel Xeon).", "r²SCAN+rVV10 force constants in VASP, 4 runs (98 to 103 atoms): 310 to 477 s each on 16 vCPUs (AMD EPYC, Intel Xeon).", "r²SCAN+rVV10 elastic constants in VASP, 6 runs (98 to 103 atoms): 451 to 925 s each on 16 vCPUs (AMD EPYC, Intel Xeon).", "HSE06 levels in VASP, 4 runs (98 to 103 atoms): 91 to 115 s each on 16 vCPUs (AMD EPYC, Intel Xeon).", "r²SCAN optical spectrum in VASP, 4 runs (98 to 103 atoms): 283 to 577 s each on 16 vCPUs (Intel Xeon)."]}